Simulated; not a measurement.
{"molecule": "WF2Cl", "what": "How chlorodifluorotungsten ionises, takes up an electron and breaks into ions, in the gas", "formula": "ClF2W", "about": "Each species is calculated as one molecule in vacuum, in its lowest form found. Molecules are chosen to fill series, and some have never been made.", "series": ["The ions of MF2Cl, in the gas", "The ions of WClX2, in the gas", "The ions of WF2X, in the gas", "The ions of WFₙCl, in the gas", "The ions of WF₃₋ₙClₙ, in the gas", "The ions of WF2Clₙ, in the gas", "Ions by the loss of F from MF2Cl, in the gas", "Ions by the loss of X from WClX2, in the gas", "Ions by the loss of F from WF2X, in the gas", "Ions by the loss of F from WFₙCl, in the gas", "Ions by the loss of F from WF₃₋ₙClₙ, in the gas", "Ions by the loss of F from WF2Clₙ, in the gas", "Ions by the loss of Cl from MF2Cl, in the gas", "Ions by the loss of Cl from WClX2, in the gas", "Ions by the loss of X from WF2X, in the gas", "Ions by the loss of Cl from WFₙCl, in the gas", "Ions by the loss of Cl from WF₃₋ₙClₙ, in the gas", "Ions by the loss of Cl from WF2Clₙ, in the gas"], "method": {"program": "PySCF 2.15.1, with density fitting. Our own code converges most of its orbitals, by direct minimisation, moves the atoms, and does some of its sums in a faster order.", "structures": "Relaxed in ωB97X-D3(BJ) and def2-TZVP (def2-SVP on C and H past 12 atoms), with core potentials beyond Kr, and with diffuse s and p functions for an anion. Differences of its forces gave the harmonic vibrations. Hirshfeld's charges and spins rest on spherical, spin-restricted Hartree–Fock atoms in their ground configurations, with fractional fillings.", "search": "A neutral's shapes, conformers and spins were searched with the learned potential OrbMol-v2, and then with DFT. Each ion was relaxed in its likely spins, first in def2-SVP, from the neutral's structure, from forms that the potential proposed and, with up to 8 atoms, from stretched and bent ones. It's the lowest form that any start reached, even if its bonds changed. Other isomers weren't searched for, and may lie lower.", "energies": "Differences of single points on those structures, with all electrons and scalar relativity (X2C), in x2c-TZVPPall with diffuse s, p and d functions (on H, x2c-TZVPall with a diffuse s). Each electronic state is the lowest found in ωB97X-D3(BJ), and the other methods start from it. Open shells are unrestricted, and so is a singlet where that was found to lower it. The main method is ωB97M-V, whose VV10 term is added after convergence, and B2GP-PLYP is a double hybrid. Each species has the spin that is lowest in ωB97M-V, unless all three other functionals put another lower. PBE0, and r²SCAN more so, tend to spread a hole or an extra electron too widely, which makes such ions too stable. An anion counts only if it holds its electron, in ωB97M-V and at its own structure, since the energy of one that doesn't depends on the basis.", "CCSD(T)": "On BHandHLYP's determinant of the same state, in x2c-QZVPPall with diffuse s to f functions (on H, x2c-TZVPPall with diffuse s and p). The empty orbitals are cut to the natural ones with fillings over about 10⁻⁴, and MP2 adds the rest. The valence is correlated, with the outer core of groups 1 to 12 and the filled d shell of groups 13 and 14. It isn't extrapolated to a complete basis.", "shared_terms": "Every method's value includes the same spin–orbit shift, from two-component X2C with Boettger's screening, in a split-valence basis, with 30% exact and 70% non-collinear Slater exchange, whose spin part is scaled where a transition metal's spin would otherwise change. In tests that scaling itself lowered a state by up to 0.14 eV (2% of an ionisation energy), and which states had it isn't recorded. The shift can also miss much of a degenerate level's lowering, which matters most in small radicals of heavy metals. Adiabatic values and thresholds are for 0 K, with the same unscaled zero-point energies. Vertical ones have none. An affinity is positive where the anion lies below the neutral.", "neutrals_whose_search_was_refined_in_PBE0-D3(BJ)_in_dft": ["WF2"]}, "checks_against_measurements": ["On 24 measured vertical ionisation energies of transition metals' compounds (d⁰ and d¹⁰ halides and oxides, metallocenes and two carbonyls), ωB97M-V is off by a mean of 0.22 eV (2.3%), which passes the limit of 5% that was set beforehand, as do its trends. It had no case like this one, so this counts as unchecked.", "On 23 measured adiabatic ionisation energies of transition metals' compounds (small oxides, carbonyls, Cp compounds and three monofluorides), ωB97M-V is off by a mean of 0.22 eV (2.9%), which passes the limit of 5% that was set beforehand, as do its trends. It had no case like this one, so this counts as unchecked.", "On 36 measured adiabatic electron affinities of transition metals' compounds (mostly oxides and carbonyls, with only two halides), ωB97M-V is off by a mean of 0.20 eV (9.8%), which passes the limit of 12% that was set beforehand, as do its trends. It had no case like this one, so this counts as unchecked.", "On 14 measured vertical detachment energies (two thirds of them of metal halides' closed-shell anions), ωB97M-V is off by a mean of 0.13 eV (2.7%), but that is too few to judge. It gave no value for 1 more. Its mean signed error is -2.0%, and its largest is 0.22 eV. Its differences between related molecules are 17% off, and 5 of the 5 that are clearly not zero have the right sign. The other methods' mean errors are PBE0-D3(BJ) 11.1% on 14, r²SCAN-D4 15.0% on 14, B2GP-PLYP-D3(BJ) 5.4% on 14, CCSD(T) 1.2% on 14.", "On 16 measured thresholds of dissociative ionisation (of halomethanes, three hydrides and three carbonyls), ωB97M-V is off by a mean of 0.25 eV (2.1%), which passes the limit of 3% that was set beforehand, as do its trends. It had no case like this one, so this counts as unchecked.", "Vertical affinities and the other thresholds have no check of their own."], "check_of_the_search": "120 of these molecules, of up to 25 atoms, were drawn at random and calculated again from other starts, with twice the search. Of 63 main-group ones, 59 kept their ionisation energies and adiabatic affinity within 0.05 eV (about 0.5% of an ionisation energy), and in 1 a value changed by over 0.2 eV or only one search found the ion. Of 57 with a transition metal, 54 kept their ionisation energies and adiabatic affinity within 0.05 eV (about 0.5% of an ionisation energy), and in none a value changed by over 0.2 eV or only one search found the ion.", "check_in_a_second_code": "Psi4 1.11 repeated ωB97M-V's single points for 56 small molecules drawn at random, from its own first guess and with no search for the electronic state. Of 99 adiabatic ionisation energies and affinities, 88 agree within 0.02 eV (about 0.2% of an ionisation energy, or 1% of an affinity), and 9 differ by over 0.1 eV. In 8 of those Psi4's total energies are the higher, as they would be if it stopped in a higher state. The median difference is 0.3 meV. ", "doubts": ["Some of these results are doubtful; see the notes after them."], "ionisation": {"vertical_ionisation_energy": {"eV": {"ωB97M-V": 8.82, "PBE0-D3(BJ)": 8.84, "r²SCAN-D4": 8.65, "B2GP-PLYP-D3(BJ)": 8.73, "CCSD(T)": 8.78}, "agreement": "They agree on its sign, and span 0.19 eV (2% of ωB97M-V's).", "of_which_eV": {"spin–orbit": -0.18}}, "adiabatic_ionisation_energy": {"eV": {"ωB97M-V": 8.41, "PBE0-D3(BJ)": 8.39, "r²SCAN-D4": 8.25, "B2GP-PLYP-D3(BJ)": 8.33, "CCSD(T)": 8.41}, "agreement": "They agree on its sign, and span 0.16 eV (2% of ωB97M-V's).", "of_which_eV": {"zero-point": 0.02, "spin–orbit": -0.08}}, "the_ion's_relaxation_from_the_neutral's_structure_in_ωB97M-V_eV": -0.53, "the_orbital_that_is_emptied_in_ωB97M-V": {"percent_on": {"W 5d": 81, "F 2p": 16}, "rms_radius_Å": 1.2, "without_that_electron_it_is_a": "triplet"}}, "attachment": {"vertical_electron_affinity": {"eV": {"ωB97M-V": 1.29, "PBE0-D3(BJ)": 1.15, "r²SCAN-D4": 1.17, "B2GP-PLYP-D3(BJ)": 1.31, "CCSD(T)": 1.35}, "agreement": "They agree on its sign, and span 0.20 eV (16% of ωB97M-V's).", "of_which_eV": {"spin–orbit": 0.02}}, "adiabatic_electron_affinity": {"eV": {"ωB97M-V": 1.35, "PBE0-D3(BJ)": 1.17, "r²SCAN-D4": 1.19, "B2GP-PLYP-D3(BJ)": 1.35, "CCSD(T)": 1.4}, "agreement": "They agree on its sign, and span 0.23 eV (17% of ωB97M-V's).", "of_which_eV": {"zero-point": 0.02, "spin–orbit": 0.02}}, "anion's_vertical_detachment_energy": {"eV": {"ωB97M-V": 1.43, "PBE0-D3(BJ)": 1.28, "r²SCAN-D4": 1.29, "B2GP-PLYP-D3(BJ)": 1.44, "CCSD(T)": 1.47}, "agreement": "They agree on its sign, and span 0.19 eV (13% of ωB97M-V's).", "of_which_eV": {"spin–orbit": 0.03}}, "the_ion's_relaxation_from_the_neutral's_structure_in_ωB97M-V_eV": -0.04, "the_extra_electron's_orbital_in_the_relaxed_anion_in_ωB97M-V": {"percent_on": {"W 5d": 52, "W 6s": 44}, "rms_radius_Å": 1.9, "without_that_electron_it_is_a": "quartet"}}, "breaking": {"a_threshold_is": "The least energy that an electron has to bring, for two parts at rest in their lowest forms. An ion can appear later than that, since no barrier or rate of breaking is calculated, and attachment happens only at the molecule's resonances, which aren't calculated either. A negative threshold means that the step gives out energy. To break a bond into neutrals or an ion pair, an electron usually has to excite the molecule first, which can take several eV more than the energy given. Only the breaks that are listed were calculated, and another, such as one within a ligand or the loss of H2 or HX, may need less.", "breaks": [{"parts": [{"species": "WFCl", "name": "chlorofluorotungsten", "spins": {"WFCl": "triplet", "WFCl⁺": "quartet", "WFCl⁻": "quartet"}, "in_ωB97M-V_eV": {"adiabatic ionisation energy": 8.48, "adiabatic electron affinity": 1.54}}, {"species": "F", "name": "fluorine atom", "spins": {"F": "doublet", "F⁺": "triplet", "F⁻": "singlet"}, "in_ωB97M-V_eV": {"adiabatic ionisation energy": 17.43, "adiabatic electron affinity": 3.34}}], "thresholds": [{"bond dissociation energy at 0 K": "WF2Cl → WFCl + F", "eV": {"ωB97M-V": 5.36, "PBE0-D3(BJ)": 5.67, "r²SCAN-D4": 5.99, "B2GP-PLYP-D3(BJ)": 5.46, "CCSD(T)": 5.46}, "agreement": "They agree on its sign, and span 0.63 eV (12% of ωB97M-V's).", "of_which_eV": {"zero-point": -0.06, "spin–orbit": -0.3}}, {"dissociative ionisation": "e⁻ + WF2Cl → WFCl⁺ + F + 2 e⁻", "eV": {"ωB97M-V": 13.84, "PBE0-D3(BJ)": 13.72, "r²SCAN-D4": 13.81, "B2GP-PLYP-D3(BJ)": 13.75, "CCSD(T)": 13.73}, "agreement": "They agree on its sign, and span 0.12 eV (1% of ωB97M-V's).", "of_which_eV": {"zero-point": -0.05, "spin–orbit": -0.01}, "dissociation_energy_of_WF2Cl⁺_into_these_in_ωB97M-V_eV": 5.43}, {"dissociative ionisation": "e⁻ + WF2Cl → WFCl + F⁺ + 2 e⁻", "eV": {"ωB97M-V": 22.79, "PBE0-D3(BJ)": 23.1, "r²SCAN-D4": 23.52, "B2GP-PLYP-D3(BJ)": 22.83, "CCSD(T)": 22.78}, "agreement": "They agree on its sign, and span 0.74 eV (3% of ωB97M-V's).", "of_which_eV": {"zero-point": -0.06, "spin–orbit": -0.29}, "dissociation_energy_of_WF2Cl⁺_into_these_in_ωB97M-V_eV": 14.38}, {"dissociative attachment": "e⁻ + WF2Cl → WFCl⁻ + F", "eV": {"ωB97M-V": 3.82, "PBE0-D3(BJ)": 4.04, "r²SCAN-D4": 4.35, "B2GP-PLYP-D3(BJ)": 3.92, "CCSD(T)": 3.81}, "agreement": "They agree on its sign, and span 0.54 eV (14% of ωB97M-V's).", "of_which_eV": {"zero-point": -0.07, "spin–orbit": -0.19}, "dissociation_energy_of_WF2Cl⁻_into_these_in_ωB97M-V_eV": 5.17}, {"dissociative attachment": "e⁻ + WF2Cl → WFCl + F⁻", "eV": {"ωB97M-V": 2.03, "PBE0-D3(BJ)": 2.45, "r²SCAN-D4": 2.71, "B2GP-PLYP-D3(BJ)": 2.11, "CCSD(T)": 2.12}, "agreement": "They agree on its sign, and span 0.68 eV (33% of ωB97M-V's).", "of_which_eV": {"zero-point": -0.06, "spin–orbit": -0.29}, "dissociation_energy_of_WF2Cl⁻_into_these_in_ωB97M-V_eV": 3.38}, {"ion pair": "e⁻ + WF2Cl → WFCl⁺ + F⁻ + e⁻", "eV": {"ωB97M-V": 10.51, "PBE0-D3(BJ)": 10.51, "r²SCAN-D4": 10.52, "B2GP-PLYP-D3(BJ)": 10.4, "CCSD(T)": 10.39}, "agreement": "They agree on its sign, and span 0.13 eV (1% of ωB97M-V's).", "of_which_eV": {"zero-point": -0.05, "spin–orbit": -0.01}}]}, {"parts": [{"species": "WF2", "name": "tungsten difluoride", "spins": {"WF2": "triplet", "WF2⁺": "quartet", "WF2⁻": "quartet"}, "in_ωB97M-V_eV": {"adiabatic ionisation energy": 8.76, "adiabatic electron affinity": 0.95}}, {"species": "Cl", "name": "chlorine atom", "spins": {"Cl": "doublet", "Cl⁺": "triplet", "Cl⁻": "singlet"}, "in_ωB97M-V_eV": {"adiabatic ionisation energy": 12.99, "adiabatic electron affinity": 3.59}}], "thresholds": [{"bond dissociation energy at 0 K": "WF2Cl → WF2 + Cl", "eV": {"ωB97M-V": 3.82, "PBE0-D3(BJ)": 4.22, "r²SCAN-D4": 4.45, "B2GP-PLYP-D3(BJ)": 3.93, "CCSD(T)": 3.89}, "agreement": "They agree on its sign, and span 0.63 eV (16% of ωB97M-V's).", "of_which_eV": {"zero-point": -0.04, "spin–orbit": -0.29}}, {"dissociative ionisation": "e⁻ + WF2Cl → WF2⁺ + Cl + 2 e⁻", "eV": {"ωB97M-V": 12.57, "PBE0-D3(BJ)": 12.58, "r²SCAN-D4": 12.57, "B2GP-PLYP-D3(BJ)": 12.5, "CCSD(T)": 12.43}, "agreement": "They agree on its sign, and span 0.15 eV (1% of ωB97M-V's).", "of_which_eV": {"zero-point": -0.03, "spin–orbit": -0.05}, "dissociation_energy_of_WF2Cl⁺_into_these_in_ωB97M-V_eV": 4.16}, {"dissociative ionisation": "e⁻ + WF2Cl → WF2 + Cl⁺ + 2 e⁻", "eV": {"ωB97M-V": 16.8, "PBE0-D3(BJ)": 17.19, "r²SCAN-D4": 17.48, "B2GP-PLYP-D3(BJ)": 16.82, "CCSD(T)": 16.79}, "agreement": "They agree on its sign, and span 0.69 eV (4% of ωB97M-V's).", "of_which_eV": {"zero-point": -0.04, "spin–orbit": -0.27}, "dissociation_energy_of_WF2Cl⁺_into_these_in_ωB97M-V_eV": 8.39}, {"dissociative attachment": "e⁻ + WF2Cl → WF2⁻ + Cl", "eV": {"ωB97M-V": 2.87, "PBE0-D3(BJ)": 3.16, "r²SCAN-D4": 3.38, "B2GP-PLYP-D3(BJ)": 2.97, "CCSD(T)": 2.82}, "agreement": "They agree on its sign, and span 0.56 eV (20% of ωB97M-V's).", "of_which_eV": {"zero-point": -0.06, "spin–orbit": -0.06}, "dissociation_energy_of_WF2Cl⁻_into_these_in_ωB97M-V_eV": 4.22}, {"dissociative attachment": "e⁻ + WF2Cl → WF2 + Cl⁻", "eV": {"ωB97M-V": 0.23, "PBE0-D3(BJ)": 0.7, "r²SCAN-D4": 0.88, "B2GP-PLYP-D3(BJ)": 0.42, "CCSD(T)": 0.36}, "agreement": "They agree on its sign, and span 0.65 eV (283% of ωB97M-V's).", "of_which_eV": {"zero-point": -0.04, "spin–orbit": -0.25}, "dissociation_energy_of_WF2Cl⁻_into_these_in_ωB97M-V_eV": 1.58}, {"ion pair": "e⁻ + WF2Cl → WF2⁺ + Cl⁻ + e⁻", "eV": {"ωB97M-V": 8.99, "PBE0-D3(BJ)": 9.06, "r²SCAN-D4": 9.0, "B2GP-PLYP-D3(BJ)": 8.99, "CCSD(T)": 8.91}, "agreement": "They agree on its sign, and span 0.15 eV (2% of ωB97M-V's).", "of_which_eV": {"zero-point": -0.03, "spin–orbit": -0.01}}]}], "notes": ["In ωB97M-V the lowest dissociative ionisation here is e⁻ + WF2Cl → WF2⁺ + Cl + 2 e⁻, at 12.57 eV. It's the lowest in the other methods too.", "In ωB97M-V the lowest dissociative attachment here is e⁻ + WF2Cl → WF2 + Cl⁻, at 0.23 eV. It's the lowest in the other methods too."]}, "structures": [{"species": "WF2Cl", "spin": "quartet", "⟨S²⟩_in_ωB97M-V": 3.76, "spins_relaxed": ["doublet", "quartet"], "electronic_energies_of_other_low_spins_over_this_one_eV": {"doublet": {"ωB97M-V": 0.16, "PBE0-D3(BJ)": 0.31, "r²SCAN-D4": 0.18, "B2GP-PLYP-D3(BJ)": 0.24, "note": "This is a mixture of spins (⟨S²⟩ is 1.02 in ωB97M-V), so the pure doublet's gap may differ much."}}, "starts_relaxed": {"by the learned potential": 34, "by DFT": 10}, "in_ωB97X-D3(BJ)": {"parts": [{"part": "W", "count": 1, "Hirshfeld_charge_e": 0.6, "Hirshfeld_spin": 2.7}, {"part": "F", "count": 2, "distances_Å": {"W–F": 1.869}, "Hirshfeld_charge_e": -0.22, "Hirshfeld_spin": 0.09}, {"part": "Cl", "count": 1, "distances_Å": {"W–Cl": 2.259}, "Hirshfeld_charge_e": -0.16, "Hirshfeld_spin": 0.12}], "angles_degrees": {"Cl–W–F": [120, 121], "F–W–F": [119]}, "zero_point_energy_eV": 0.136, "harmonic_wavenumbers_cm⁻¹": "116 122 161 420 683 690", "atoms_Å": "W 0.000 0.000 0.000; F 0.407 -1.822 0.094; F -1.692 0.522 -0.598; Cl 1.529 1.551 0.599"}}, {"species": "WF2Cl⁺", "spin": "triplet", "⟨S²⟩_in_ωB97M-V": 2.01, "spins_relaxed": ["singlet", "triplet"], "electronic_energies_of_other_low_spins_over_this_one_eV": {"singlet": {"ωB97M-V": 0.03, "PBE0-D3(BJ)": 0.15, "r²SCAN-D4": 0.05, "B2GP-PLYP-D3(BJ)": 0.11, "note": "This is a mixture of spins (⟨S²⟩ is 0.58 in ωB97M-V), so the pure singlet's gap may differ much."}}, "starts_relaxed": {"by the learned potential": 44, "by DFT": 16}, "in_ωB97X-D3(BJ)": {"parts": [{"part": "W", "count": 1, "Hirshfeld_charge_e": 1.06, "Hirshfeld_spin": 1.8}, {"part": "F", "count": 2, "distances_Å": {"W–F": 1.79}, "Hirshfeld_charge_e": -0.07, "Hirshfeld_spin": 0.02}, {"part": "Cl", "count": 1, "distances_Å": {"W–Cl": 2.178}, "Hirshfeld_charge_e": 0.09, "Hirshfeld_spin": 0.17}], "angles_degrees": {"Cl–W–F": [111], "F–W–F": [137]}, "zero_point_energy_eV": 0.153, "harmonic_wavenumbers_cm⁻¹": "97 124 185 492 777 798", "atoms_Å": "W 0.000 0.000 0.000; F 0.626 -1.658 0.258; F -1.499 0.763 -0.614; Cl 1.455 1.498 0.616"}}, {"species": "WF2Cl⁻", "spin": "triplet", "⟨S²⟩_in_ωB97M-V": 2.02, "spins_relaxed": ["singlet", "triplet", "quintet"], "electronic_energies_of_other_low_spins_over_this_one_eV": {"quintet": {"ωB97M-V": 0.2, "PBE0-D3(BJ)": 0.02, "r²SCAN-D4": 0.07, "B2GP-PLYP-D3(BJ)": 0.23}, "singlet": {"ωB97M-V": 0.3, "PBE0-D3(BJ)": 0.33, "r²SCAN-D4": 0.23, "B2GP-PLYP-D3(BJ)": 0.37, "note": "This is a mixture of spins (⟨S²⟩ is 0.85 in ωB97M-V), so the pure singlet's gap may differ much. It's probably about twice as large."}}, "starts_relaxed": {"by the learned potential": 60, "by DFT": 25}, "in_ωB97X-D3(BJ)": {"parts": [{"part": "W", "count": 1, "Hirshfeld_charge_e": -0.08, "Hirshfeld_spin": 1.78}, {"part": "F", "count": 2, "distances_Å": {"W–F": 1.9}, "Hirshfeld_charge_e": -0.29, "Hirshfeld_spin": 0.07}, {"part": "Cl", "count": 1, "distances_Å": {"W–Cl": 2.308}, "Hirshfeld_charge_e": -0.33, "Hirshfeld_spin": 0.09}], "angles_degrees": {"Cl–W–F": [124], "F–W–F": [112]}, "zero_point_energy_eV": 0.119, "harmonic_wavenumbers_cm⁻¹": "88 117 131 358 612 617", "atoms_Å": "W 0.000 0.000 0.000; F 0.294 -1.877 0.049; F -1.752 0.433 -0.594; Cl 1.585 1.571 0.589"}}], "notes_on_the_results": {"doubts": ["The singlet of WF2Cl⁺ lies too close to its triplet to be sure of its spin.", "The methods disagree on the spin of WFCl: the quintet is lower in PBE0-D3(BJ) and r²SCAN-D4, by up to 0.44 eV. The relaxed WFCl is taken as the triplet in every method.", "The methods disagree on the spin of WFCl: the singlet is lower in r²SCAN-D4, by up to 0.13 eV. The relaxed WFCl is taken as the triplet in every method.", "The methods disagree on the spin of WFCl⁻: the sextet is lower in r²SCAN-D4, by up to 0.02 eV. The relaxed WFCl⁻ is taken as the quartet in every method.", "The methods disagree on the spin of WF2: the singlet is lower in r²SCAN-D4, by up to 0.13 eV. The relaxed WF2 is taken as the triplet in every method.", "The methods disagree on the spin of WF2: the quintet is lower in r²SCAN-D4, by up to 0.09 eV. The relaxed WF2 is taken as the triplet in every method.", "The methods disagree on the spin of WF2⁻: the doublet is lower in r²SCAN-D4, by up to 0.04 eV. The relaxed WF2⁻ is taken as the quartet in every method."]}, "run_times": ["search over shapes, conformers and spins, with the learned potential OrbMol-v2, 2 runs (3 to 4 atoms): 11 to 13 s each on 4 vCPUs (AMD EPYC).", "ωB97X-D3(BJ) relaxations of a neutral species, with its vibrations, and its single points in four functionals and with spin–orbit coupling, and its ions at that structure, its Hartree–Fock orbitals and its dipole in small fields, in PySCF, 5 runs (1 to 4 atoms): 14 to 905 s each on 4 vCPUs (AMD EPYC).", "CCSD(T) in a quadruple-zeta basis, in PySCF, 6 runs (4 atoms): 278 to 694 s each on 16 vCPUs (AMD EPYC, Intel Xeon).", "search over the ions' shapes, conformers and spins, with the learned potential OrbMol-v2, 3 runs (3 to 4 atoms): 24 to 29 s each on 4 vCPUs (AMD EPYC).", "ωB97X-D3(BJ) relaxations of a cation, with its vibrations, and its single points in four functionals and with spin–orbit coupling, in PySCF, 5 runs (1 to 4 atoms): 10 to 722 s each on 4 vCPUs (AMD EPYC).", "ωB97X-D3(BJ) relaxations of an anion, with its vibrations, and its single points in four functionals and with spin–orbit coupling, in PySCF, 5 runs (1 to 4 atoms): 13 to 1,426 s each on 4 vCPUs (AMD EPYC).", "CCSD(T) in a quadruple-zeta basis, in PySCF, 12 runs (3 atoms): 111 to 419 s each on 8 vCPUs (AMD EPYC, Intel Xeon).", "CCSD(T) in a quadruple-zeta basis, in PySCF, 6 runs (1 atoms): 6 to 10 s each on 4 vCPUs (AMD EPYC)."]}